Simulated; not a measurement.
{"formula": "TiCuGe2", "space_group": "P4/nmm", "property": "plasma frequency and Fermi velocity", "method": {"name": "r²SCAN", "program": "The DFT code and BoltzTraP2 26.3.1", "known_error": "In our tests on 28 metals, its plasma frequencies missed the measured ones by 13% in the median and were mostly too high, most of all in the magnets Fe and FeSn, at 1.7 and 2.6 times the measured."}, "notes": ["BoltzTraP2 interpolated the bands from 1050 irreducible k-points. The sums over the Fermi surface are at 300 K, without spin–orbit coupling. The plasma frequency is Drude's, unscreened. All electrons are taken to have one mean free path λ, which isn't calculated. Correlations that make electrons heavier are left out."], "structure": {"origin_choice": 2, "cell": {"a": 3.676, "c": 8.796}, "sites": [["Ti", "2c", 0.25, 0.25, 0.2662], ["Cu", "2a", 0.75, 0.25, 0], ["Ge", "2b", 0.75, 0.25, 0.5], ["Ge", "2c", 0.25, 0.25, 0.814]], "relaxed_in": "r²SCAN", "starting_structure": "a calculated one from the Alexandria database"}, "values": {"plasma_frequency_eV": 4.23, "rms_fermi_velocity_1e5_m_per_s": 4.47, "resistivity_times_mean_free_path_1e-16_ohm_m2": 13.3, "lowest_plasma_frequency_eV": 3.53, "highest_plasma_frequency_eV": 4.54, "resistivity_times_mean_free_path_along_best_axis_1e-16_ohm_m2": 11.9, "resistivity_times_mean_free_path_along_worst_axis_1e-16_ohm_m2": 17.6}, "ground_state": {"method": "r²SCAN", "program": "dft", "energy_above_hull_meV_per_atom": 21, "magnetic_order": "none"}, "notes_on_the_results": {"notes": ["The plasma frequency is 4.54 eV in the ab plane and 3.53 along c, with a root mean square of 4.23. On their own k-mesh, these sums have 0.51 states per eV and atom at the Fermi level.", "The resistivity times λ is 11.9 × 10⁻¹⁶ Ω m² in the ab plane and 17.6 along c, with a harmonic mean of 13.3."]}, "run_times": {"this_property": ["r²SCAN single point with band energies, 2 runs (8 atoms, 384 k-points): 12 s (bands at 72 k-points) and 16 s (bands at 165 k-points) on 4 vCPUs (AMD EPYC).", "r²SCAN single point with band energies, 5 runs (8 atoms, 384 k-points): from 10 s (bands at 320 k-points) to 17 s (bands at 1,050 k-points) on 16 vCPUs (AMD EPYC), summing to 69 s.", "BoltzTraP2, band interpolation and Boltzmann transport, 4 runs (8 atoms, 4 bands): from 4 s (72 irreducible k-points) to 12 s (1,050 irreducible k-points) on 4 vCPUs (AMD EPYC), summing to 25 s.", "Together these used 22 vCPU-minutes."]}}